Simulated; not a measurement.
{"formula": "Sc2TiZnO", "space_group": "P4/mmm", "property": "magnetic ground state among collinear orders", "method": {"name": "r²SCAN", "program": "dft", "known_error": "On metals with no moment on V to Ni or in an f shell in our tests, it told rightly whether a magnet has a net moment or is an antiferromagnet in 4 of 7, gave moments to 7 of 18 that have no magnetic order, and made weak magnets' moments several times too large. Its competing phases and elements may have used any of our builds. Put on one zero, their energies agreed within 0.13 meV per atom in nine of ten, but about one magnetic run in fifty ended in another state."}, "notes": ["The moments are spins alone, and a site's is that within a sphere whose radius is about 0.4 of its atom's shortest bond.", "r²SCAN can give a metal moments that are too large, or that the real one lacks, and can choose the wrong order."], "caution": "Some of these results are doubtful; see the notes after them.", "structure": {"cell": {"a": 4.325, "c": 4.151}, "sites": [["Sc", "2e", 0, 0.5, 0.5], ["Ti", "1a", 0, 0, 0], ["Zn", "1c", 0.5, 0.5, 0], ["O", "1b", 0, 0, 0.5]], "relaxed_in": "r²SCAN", "starting_structure": "a calculated one from the Alexandria database"}, "values": {"magnetic_order": "antiferromagnetic", "kind_of_order_is_decided_in_this_method": true, "net_moment_μB_per_formula_unit": 0.0, "site_moments_μB": {"Ti": [0.75, -0.75]}, "list_of_orders": [{"order": "the ground state's order (spins opposed in all of the Ti–Ti pairs at 4.07 Å and all at 4.37 Å)", "energy_meV_per_magnetic_atom": -39}, {"order": "spins opposed in half of the Ti–Ti pairs at 4.07 Å and all at 4.37 Å (0.6 μB on Ti)", "energy_meV_per_magnetic_atom": -22}, {"order": "spins opposed in all of the Ti–Ti pairs at 4.07 Å and 3/4 at 4.37 Å", "energy_meV_per_magnetic_atom": -21}, {"order": "spins opposed in none of the Ti–Ti pairs at 4.07 Å and all at 4.37 Å (0.4 μB on Ti)", "energy_meV_per_magnetic_atom": -21}, {"order": "parallel spins (0.6 μB on Ti)", "energy_meV_per_magnetic_atom": 0}]}, "ground_state": {"method": "r²SCAN", "program": "dft", "energy_above_hull_meV_per_atom": 58}, "notes_on_the_results": {"notes": ["By their coarse meshes of k-points, the list's energies can be several meV off.", "Spins are opposed in all of the Ti–Ti pairs at 4.15 Å and in all at 4.32 Å. The spins form alternating (111) layers, 2.5 Å apart. The pairs that O bridges at over 140° are Ti–O–Ti at 4.15 Å (180°), all opposed.", "This is the lowest state found from nine collinear starts. The list's distances and energies, per Ti, are from rougher runs with fewer k-points, on the structure relaxed from parallel spins. With the two compared states relaxed and with the full k-points, this state lies 47 meV per Ti below parallel spins. The list leaves out further states, from −19.3 up."]}}